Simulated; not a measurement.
{"formula": "CsCaI2Br", "space_group": "P4/mmm", "property": "band gap", "method": {"name": "HSE06, without phonons or spin–orbit coupling, but for the values that name the coupling", "program": "dft"}, "notes": ["The change that spin–orbit coupling makes to the gap is from HSE06 made self-consistent with it."], "structure": {"cell": {"a": 6.144, "c": 5.616}, "sites": [["Cs", "1a", 0, 0, 0], ["Ca", "1d", 0.5, 0.5, 0.5], ["I", "2e", 0, 0.5, 0.5], ["Br", "1c", 0.5, 0.5, 0]], "relaxed_in": "r²SCAN+rVV10", "starting_structure": "a calculated one, made by putting other elements into a structure from the Materials Project or the Crystallography Open Database and relaxing it with the learned potential PET-OMat"}, "values": {"band_gap_eV": 4.91, "gap_type": "indirect", "valence_top_at": "A", "conduction_bottom_at": "Γ", "least_direct_gap_eV": 5.21, "least_direct_gap_at": "Γ", "band_gap_with_spin_orbit_eV": 4.7, "least_direct_gap_with_spin_orbit_eV": 4.86}, "ground_state": {"method": "r²SCAN+rVV10", "program": "dft", "energy_above_hull_meV_per_atom": 22, "band_gap_eV": 4.25, "band_gap_with_spin_orbit_eV": 4.06, "magnetic_order": "none"}, "notes_on_the_results": {"on_the_method": {"known_error": "In our tests on ten ionic halides to which it gave 4 to 6 eV, HSE06 was 1.1 to 2.6 eV narrower than the measured band gap."}}, "run_times": {"this_property": ["HSE06 single point with band energies, 2 runs (5 atoms): 7 s (36 k-points, bands at 4 k-points) and 7 s (3×3×3 k-mesh, bands at 1 k-point) on 16 vCPUs (AMD EPYC).", "HSE06+SOC single point with band energies (5 atoms, 3×3×3 k-mesh, bands at 1 k-point): 39 s on 16 vCPUs (Intel Xeon).", "Together these used 14 vCPU-minutes."]}}